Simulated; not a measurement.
{"fragment": "AlH(Me-amd)", "formula": "AlC4H10N2", "abbreviations": {"Me-amd": "N,N'-dimethylacetamidinate, C4H9N2"}, "face": "RuAl(100)", "about": "Part of a network of reactions for the thermal atomic layer deposition of RuAl on itself. The slab was cut from the crystal at rev-vdW-DF2's lattice (a = 2.993 Å), and is 8.8 Å thick, with its lowest 57% of atoms held and Al outermost. In rev-vdW-DF2 it had the lowest surface energy of 8 endings of 5 low-index faces that aren't polar, each in its smallest cell, at chemical potentials midway between those of the film's equilibria with its two neighbouring solids. In rev-vdW-DF2's tests of this slab with Cl, CO and an adatom, a finer k-mesh than the energies' moved an energy of adsorption by up to 0.02 eV (0.9%), a wider cell (where the site was the same) by 0.02 eV (0.9%), and more held layers by 0.02 eV (1.2%), where the percentages are of those energies' mean size.", "method": "Plane-wave PAW DFT. rev-vdW-DF2 made the structures and vibrations, from starts that learned potentials proposed, and r²SCAN+rVV10, optB88-vdW and RPBE are single points on those structures. optB88-vdW is close kin to rev-vdW-DF2, so their agreement shows little, and RPBE has no dispersion, so it binds large fragments too weakly. A star marks what is adsorbed. Each fragment is alone in its cell on a clean face, where a film that grows is crowded and rough. Energies are electronic, with no zero-point energy unless they say so. The slab is Al48Ru36, with its lowest 48 atoms held, in a cell of 1.07 nm² by 27.5 Å, with a dipole correction. Its k-mesh is 2×2 shifted for structures and 3×3 for energies, which are extrapolated from a Gaussian smearing of 0.2 eV. Each energy had a search for lower electronic states. rev-vdW-DF2's also tested for a magnet, and the other methods have spin only where it found one. Free molecules and solids were relaxed in rev-vdW-DF2 too, in cells and meshes of their own, and each method has one cutoff for them and the slab. Atoms count as bonded within 1.22 times the sum of their covalent radii plus 0.1 Å, and hollows of different stacking aren't told apart. Wavenumbers are with the slab held still, so by the reduced mass the stretch of a bond to one of its atoms is too low, by up to about half where that atom is much the lighter.", "search": "The learned potential PET-MAD relaxed 112 starts, which were made by docking it at random sites. It then tried 96 changes to the lowest. Another learned potential relaxed 144 more starts. DFT relaxed 5 of the proposed structures.", "known_errors": ["Against 9 binding energies of H, O and small molecules on Ru, Rh and Ir, derived from measurements, the mean absolute error was 0.33 eV (29% of the mean size) in rev-vdW-DF2, 0.49 (43%) in r²SCAN+rVV10, 0.33 (29%) in optB88-vdW and 0.29 (25%) in RPBE. In rev-vdW-DF2, all of them were too strong. RPBE's error is mostly that of NH₃ and two alkanes, which it binds too weakly or not at all. In rev-vdW-DF2, 7 differences between them of over 0.2 eV (0.61 on average) were 25% off, and 100% had the right sign. So rev-vdW-DF2 missed our pass mark (0.2 eV and 25%, with differences under 50% off and 85% right in sign). Trends between faces are barely tested. No measured case had a halogen, a precursor or a large ligand, or was on Mo or a compound.", "In all 26 whole reactions that were checked against tabulated enthalpies (of metal halides, carbonyls and RuO₄), all four methods put the way from the gaseous precursor to the film too far uphill, by a mean 1.6 to 1.9 eV a molecule (47% to 57% of the mean size). Their spread doesn't show this error, and how it's shared among the steps is unknown.", "A random 75 early fragments were searched again, about three times as hard and from another seed. In rev-vdW-DF2 that found a state over 0.1 eV lower (3% of a mean formation energy) in 6 of them, by at most 0.8 eV. The larger ones among them had had about 50 to 65 starts on PET-MAD, where later ones have 112."], "first_starts_that_became_something_else_on_PET-MAD": {"Al(Me-amd)* + H*": 11}, "formation_energy_eV": {"reaction": "Al(solid) + 4 CH4(g) + 2 NH3(g) → AlH(Me-amd)* + 6 H2(g)", "rev-vdW-DF2": 2.37, "r²SCAN+rVV10": 3.04, "optB88-vdW": 2.11, "RPBE": 4.48, "range": "2.37 eV, 79% of their mean size (0.93 eV without RPBE)", "signs": "agree"}, "in_rev-vdW-DF2": {"bonded": "Al to 4 Al and 1 Ru; N to 1 Al (×2); H to 1 Al", "bonds_to_the_slab_Å": {"Al1–Al(s)": [2.54, 2.63, 2.99, 2.99], "Al1–Ru(s)": [2.94], "N6–Al(s)": [2.18], "N12–Al(s)": [2.06], "H17–Al(s)": [1.76]}, "own_bonds_Å": {"Al1–N6": 2.06, "C2–N6": 1.48, "N6–C7": 1.38, "C7–C8": 1.5, "C7–N12": 1.33, "N12–C13": 1.47, "Al1–H17": 1.75}, "bader_charge_e": -1.2, "bader_charges_e": {"Al1": 0.79, "C2": 0.3, "N6": -1.45, "C7": 0.94, "C8": 0.01, "N12": -1.36, "C13": 0.32}, "work_function_eV": {"clean": 3.36, "with_it": 2.8}, "d_band_centre_of_the_bonded_atoms_when_clean_eV": -1.24, "largest_move_of_a_slab_atom_Å": 0.17, "poses_and_their_eV_above_it_on_the_structures_mesh": [["Al to 4 Al and 1 Ru; N to 1 Al (×2); H to 1 Al", 0.0], ["Al to 1 Al; N to 1 Al (×2); C to 1 Al", 0.18]], "structure_Å": "Al1 0.00 0.00 1.81; C2 2.67 0.91 3.04; H3 2.35 1.88 2.65; H4 2.38 0.85 4.11; H5 3.77 0.85 2.96; N6 2.01 -0.14 2.24; C7 2.10 -1.43 2.70; C8 3.02 -1.78 3.83; H9 3.94 -1.19 3.77; H10 3.27 -2.84 3.82; H11 2.55 -1.55 4.80; N12 1.25 -2.31 2.17; C13 1.04 -3.57 2.89; H14 1.85 -4.30 2.70; H15 0.10 -4.01 2.53; H16 0.95 -3.40 3.97; H17 0.03 1.75 1.82; Ru(s) 0.37 -0.22 -1.10; Al(s) 2.47 0.15 0.13; Al(s) -1.78 -0.69 0.14; Al(s) 0.84 -2.34 0.15; Al(s) -0.02 1.97 0.07"}, "doubts": ["Some of these results are doubtful; see the notes after them."], "notes_on_the_results": {"doubts": ["In DFT 1 of its 5 starts didn't stay whole, and the lowest of those became AlH* + Me-amd*, so this minimum may be a high and short-lived one, whose energy is no guide to how strongly the face binds it."]}, "run_times": ["a search for a fragment's poses with the learned potential PET-MAD (101 atoms): 546 s on 16 vCPUs (Intel Xeon).", "relaxations with a learned potential, and not DFT (101 atoms): 23 s on one shared H100.", "rev-vdW-DF2 relaxation of a slab, 6 runs (84 to 101 atoms): 28 to 251 s each on 16 vCPUs (AMD EPYC, Intel Xeon).", "rev-vdW-DF2 single point on a slab, with a search for lower electronic states, 3 runs (84 to 101 atoms): 16 to 260 s each on 16 vCPUs (AMD EPYC).", "r²SCAN+rVV10 single point on a slab, with a search for lower electronic states, 2 runs (84 to 101 atoms): 105 to 533 s each on 16 vCPUs (AMD EPYC, Intel Xeon).", "optB88-vdW single point on a slab, with a search for lower electronic states, 2 runs (84 to 101 atoms): 30 to 209 s each on 16 vCPUs (AMD EPYC, Intel Xeon).", "RPBE single point on a slab, with a search for lower electronic states, 2 runs (84 to 101 atoms): 25 to 112 s each on 16 vCPUs (AMD EPYC, Intel Xeon).", "rev-vdW-DF2 force constants of an adsorbate by finite differences in the DFT code, 3 runs (101 atoms): 419 to 2,868 s each on 16 vCPUs (AMD EPYC, Intel Xeon)."]}